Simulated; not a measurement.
{"fragment": "AlCl2", "formula": "AlCl2", "covered_by": "F*, 12 in the cell, or 11.7 a nm²", "face": "IrAl(110)", "about": "Part of a network of reactions for the thermal atomic layer deposition of IrAl on itself. The slab was cut from the crystal at rev-vdW-DF2's lattice (a = 3.006 Å), and is 6.5 Å thick, with its lowest 50% of atoms held and Al and Ir outermost. In rev-vdW-DF2 it had the lowest surface energy, by only 1 to 3%, of 8 endings of 5 low-index faces that aren't polar, each in its smallest cell, at chemical potentials midway between those of the film's equilibria with its two neighbouring solids. In rev-vdW-DF2's tests of this slab with Cl, CO and an adatom, a finer k-mesh than the energies' moved an energy of adsorption by up to 0.04 eV (2.2%), a wider cell (where the site was the same) by 0.02 eV (1.0%), and more held layers by 0.08 eV (4.1%), where the percentages are of those energies' mean size.", "method": "Plane-wave PAW DFT in our DFT code. rev-vdW-DF2 made the structures and vibrations, from starts that learned potentials proposed, and r²SCAN+rVV10, optB88-vdW and RPBE are single points on those structures. optB88-vdW is close kin to rev-vdW-DF2, so their agreement shows little. RPBE has no dispersion, so it binds large fragments too weakly, to the slab and to each other. A star marks what is adsorbed. Energies are electronic, with no zero-point energy unless they say so. PET-MAD ran with D3 dispersion. The slab is Al32Ir32, with its lowest 32 atoms held, in a cell of 1.02 nm² by 25 Å, with a dipole correction. Its k-mesh is 2×2 shifted for structures and 3×3 for energies, which are extrapolated from a Gaussian smearing of 0.2 eV. Each energy had a search for lower electronic states. rev-vdW-DF2's also tested for a magnet, and the other methods have spin only where it found one. In a bond or a structure the slab's atoms are marked (s) and the layer's (l), and z is from the slab's highest atom under the layer alone. Atoms count as bonded within 1.22 times the sum of their covalent radii plus 0.1 Å, and hollows of different stacking aren't told apart. Wavenumbers are with the slab held still, so by the reduced mass the stretch of a bond to one of its atoms is too low, by up to about half where that atom is much the lighter. The layer is held still too, so the stretch of a heavy atom's bond to one of its light atoms can be several times too low. The layer's copies are spectators, and whatever the equation names is added to them. Every structure has that same count, which stay whole on the slab but are arranged anew, and its energy is taken against the layer alone, as its own search arranged it, which needn't be the lowest way. What is added can squeeze the spectators into the rest of a small cell, which can cost more than on a wide face at this coverage. Only a metal atom that is added, bare or in a complex, may bond to spectators, and not if one of its ligands is their like. Any other bond to one counts as another species, and so as another step. Whether such a layer would form, or last at a process's temperature, isn't tested here.", "the_layer_alone_in_rev-vdW-DF2": {"copies_by_their_bonds": {"F to 1 Al": 4, "F to 1 Al and 1 Ir": 4, "F to 2 Al": 3, "F to 2 Al and 1 Ir": 1}, "it_rebuilds_the_face": "It moves atoms of the slab by up to about 1.8 Å."}, "known_errors": ["Against 9 binding energies of H, O and small molecules on Ru, Rh and Ir, derived from measurements, the mean absolute error was 0.33 eV (29% of the mean size) in rev-vdW-DF2, 0.49 (43%) in r²SCAN+rVV10, 0.33 (29%) in optB88-vdW and 0.29 (25%) in RPBE. In rev-vdW-DF2, all of them were too strong. RPBE's error is mostly that of NH₃ and two alkanes, which it binds too weakly or not at all. In rev-vdW-DF2, 7 differences between them of over 0.2 eV (0.61 on average) were 25% off, and 100% had the right sign. So rev-vdW-DF2 missed our pass mark (0.2 eV and 25%, with differences under 50% off and 85% right in sign). Trends between faces are barely tested. No measured case had a halogen, a precursor or a large ligand, or was on Mo or a compound.", "In all 26 whole reactions that were checked against tabulated enthalpies (of metal halides, carbonyls and RuO₄), all four methods put the way from the gaseous precursor to the film too far uphill, by a mean 1.6 to 1.9 eV a molecule (47% to 57% of the mean size). Their spread doesn't show this error, and how it's shared among the steps is unknown.", "That check is of clean faces. Among spectators only two values were checked, water's binding among O on Ru and CO's barrier to burning among O on Rh (with 0.44 of a layer, against the measured 0.5), and the mean absolute error was 0.18 eV (20% of the mean size) in rev-vdW-DF2, 0.33 (37%) in r²SCAN+rVV10, 0.18 (21%) in optB88-vdW and 0.27 (30%) in RPBE. These are too few for a pass.", "A lower arrangement may exist. A fragment that is no step's reactant has seldom had such a start.", "Of 161 random states and tops on covered faces, a search twice as long from another seed found one lower by over 0.1 eV for 29 (18%), by 1.12 eV at most, and only a higher one for 25. It found one for 1 of the 2 that had none.", "In 14 random cases with no spin in the narrower cells, VASP's r²SCAN+rVV10 gave the saddles' heights over their two ends within 0.008 eV of this program's on average (1.0% of their mean size), and 0.04 eV at worst."], "search": "The learned potential PET-MAD relaxed 128 starts, and then 128 changes to the lowest. Some were set aside, as one of the slab's atoms left its site (6 starts); it broke up (5 starts); a spectator rose out of contact with the slab (3 starts). Another learned potential relaxed the lowest again. DFT relaxed 5 of the proposed structures.", "reaction": "Al(solid) + 2 HCl(g) → AlCl2* + H2(g)", "its_energy_eV": {"covered": {"rev-vdW-DF2": -4.92, "r²SCAN+rVV10": -5.27, "optB88-vdW": -5.15, "RPBE": -3.75, "range": "1.52 eV, 32% of their mean size (0.35 eV without RPBE)", "signs": "agree"}, "clean": {"rev-vdW-DF2": -4.07, "r²SCAN+rVV10": -4.31, "optB88-vdW": -4.29, "RPBE": -3.4}}, "rise_from_the_clean_face_eV": {"rev-vdW-DF2": -0.84, "r²SCAN+rVV10": -0.96, "optB88-vdW": -0.86, "RPBE": -0.35, "range": "0.61 eV, 81% of their mean size (0.12 eV without RPBE)", "signs": "agree"}, "in_rev-vdW-DF2": {"bonded": "Cl to 1 Ir; Al to a spectator's F (×3)", "bonded_on_the_clean_face": "Al to 2 Al and 2 Ir; Cl to 1 Al", "bonds_to_the_slab_Å": {"Cl2–Ir(s)": [2.59]}, "own_bonds_Å": {"Al1–Cl2": 2.31, "Al1–Cl3": 2.08}, "bader_charge_e": 1.13, "bader_charges_e": {"Al1": 2.51, "Cl2": -0.61, "Cl3": -0.77}, "work_function_eV": {"the_layer_alone": 7.13, "with_it": 6.78}, "wavenumbers_cm-1": "64 94 153 170 182 243 333 399 576", "to_the_nearest_spectators_Å": ["Al1–F(l) 1.78", "Al1–F(l) 1.86", "Al1–F(l) 1.94"], "structure_Å": "Al1 0.00 0.00 1.39; Cl2 0.54 -2.10 0.60; Cl3 -0.22 0.09 3.46; Ir(s) 0.45 -0.91 -1.70; F(l) -0.18 1.54 0.51; F(l) -1.70 -0.38 0.74; F(l) 1.92 0.25 1.20"}, "notes": ["AlCl2* is bound differently on the clean face (Al to 2 Al and 2 Ir; Cl to 1 Al), so the two faces' values are of unlike states."], "doubts": ["Some of these results are doubtful; see the notes after them."], "notes_on_the_results": {"doubts": ["AlCl2*, with the layer, moves an atom of the slab by about 1.58 Å, so it doesn't simply lie on the face as that was cut.", "In rev-vdW-DF2 1 of 5 starts of AlCl2* didn't stay as they were. The lowest of those became AlCl* + Cl*, 0.38 eV below the given state, which may be short-lived."]}, "run_times": ["a search for a fragment's layers with the learned potential PET-MAD (84 atoms): 1,885 s on 16 vCPUs (AMD EPYC).", "anneals by molecular dynamics, and relaxations with a learned potential, and not DFT (76 atoms): 92 s on one shared H100.", "relaxations with a learned potential, and not DFT, 2 runs (76 to 79 atoms): 2 s each on one shared H100.", "rev-vdW-DF2 relaxation of a slab in our DFT code, 10 runs (76 to 79 atoms): 77 to 293 s each on 16 vCPUs (AMD EPYC, Intel Xeon).", "rev-vdW-DF2 single point on a slab in our DFT code, with a search for lower electronic states, 5 runs (76 to 79 atoms): 29 to 678 s each on 16 vCPUs (AMD EPYC, Intel Xeon).", "a search for a fragment's poses with the learned potential PET-MAD (67 atoms): 526 s on 16 vCPUs (Intel Xeon).", "a search for a fragment's poses among spectators with the learned potential PET-MAD (79 atoms): 1,256 s on 16 vCPUs (Intel Xeon).", "r²SCAN+rVV10 single point on a slab in our DFT code, with a search for lower electronic states, 2 runs (76 to 79 atoms): 90 to 242 s each on 16 vCPUs (AMD EPYC).", "optB88-vdW single point on a slab in our DFT code, with a search for lower electronic states, 2 runs (76 to 79 atoms): 26 to 36 s each on 16 vCPUs (AMD EPYC).", "RPBE single point on a slab in our DFT code, with a search for lower electronic states, 2 runs (76 to 79 atoms): 29 to 54 s each on 16 vCPUs (AMD EPYC, Intel Xeon).", "rev-vdW-DF2 force constants of an adsorbate by finite differences in our DFT code (79 atoms): 209 s on 16 vCPUs (AMD EPYC)."]}